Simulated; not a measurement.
{"material": "amorphous SiO₂/largely crystalline HfO₂ with an oxide layer of 50% Pr and 50% Zr", "family": "dipole layers between amorphous silica and largely crystalline hafnia", "design": {"dopant": "Zr", "codopant": "Pr", "share": 50}, "added_cations_1e14_per_cm2": {"Pr": 3.63, "Zr": 3.63}, "method": "Learned potentials made this structure. NEP89 quenched the two films, and PET-MAD relaxed them, and then, with every mass set to 25 u, melted the middle of the stack at 5000 K, held it at 3200 K for 4.5 ps, cooled it to 1400 K in 9 ps and then to 100 K, and relaxed it. r²SCAN in our DFT code at 500 eV (PAW, Γ point, dipole correction) then relaxed it for up to 12 steps, towards 0.12 eV/Å. Atoms tagged 0 stayed where the potentials put them, and those tagged 2 moved as one body. The undoped stacks' and crystalline oxides' values were calculated beforehand in our DFT code, with the same PAW files. A threshold shift is the vacuum step of a blank, which is the same stack with a layer of HfO₂, less this stack's. The learned potential is poor for open 4f shells, so it melted La in place of Pr, and only the DFT relaxation tells the two apart. There Pr is trivalent, with its 4f electrons held in the core, so their levels are left out of the gap.", "check_against_measurements": "This method missed its check: for six elements, differences between mean shifts were 0.32 V off, where 0.25 was allowed and predicting no change gives 0.44. That supports a large change's direction, and not its size. The other quantities are unchecked. No measured shift was compared for Pr. No measured shift was compared for Zr.", "limits": "There is no silicon channel, gate metal or fixed charge, and the layer was put at the interface by hand. The potentials have no explicit long-range electrostatics. PET-MAD's energies favour large dipoles more than r²SCAN's do, so it probably exaggerates differences between layers. The slab's free faces can set its gap. The melt's height is fixed by an assumed volume for each oxide, which the added thickness mostly repeats.", "note": "This is one small glass. Its step scatters from glass to glass by 0.6 to 1.2 V, depending on the layer, so only the mean of many is a prediction. A state's shares are as our DFT code divides it among the atoms, and another division would give other shares.", "caution": "Some of these results are doubtful; see the notes after them.", "zero_of_the_shifts": "The blank only adds HfO₂ to HfO₂, which should shift nothing, yet its vacuum step lies 0.26 ± 0.05 V from that of the stack with no layer, for an unknown cause. So the zero of these shifts is unsure by about that much, and those from the blank were mostly more negative than the measured ones.", "threshold_shift_of_all_cells_V": {"mean": -0.477, "standard_error": 0.066, "cells": 127, "mean_from_the_stack_with_no_layer": -0.214}, "r2SCAN": {"vacuum_step_hafnia_less_silica_eV": -1.407, "slab_gap_eV": 4.345, "highest_filled_state_shares": {"O": 0.95, "Si": 0.02, "Hf": 0.01, "Zr": 0.01, "Pr": 0.01}, "lowest_empty_state_shares": {"O": 0.38, "Si": 0.0, "Hf": 0.4, "Zr": 0.19, "Pr": 0.02}, "threshold_shift_V": -0.289, "largest_force_left_eV_per_angstrom": 0.086, "dopants": {"Pr": {"effective_coordination_number": 5.71, "oxygen_bond_angstrom": 2.426, "share_of_its_oxygens_on_Si": 0.3, "share_of_its_oxygens_on_Hf": 0.65}, "Zr": {"effective_coordination_number": 4.76, "oxygen_bond_angstrom": 2.052, "share_of_its_oxygens_on_Si": 0.42, "share_of_its_oxygens_on_Hf": 0.58}}, "Si_O_Si_bridges": 42, "oxygens_on_one_Si": 12, "O_O_bonds": 0}, "structure_from_the_learned_potentials": {"cell_angstrom": [10.5, 10.5, 29.0], "elements": "O O O O O Si Si O O O O O O O Si O O Si O O O Si Si Si Si O O Si O O O Si O Si O O O O O O O Si O O O Si O Si O O Si Si O O Si O Si O O Si Si O O O Si O Si O O Si O Si O O O O Hf Hf O Hf Hf O O O O O O O O Hf O O Hf Hf O Hf O Hf Hf O O O Hf O Hf Hf O Hf O Hf O O O O Hf O Hf Hf O Hf O Hf O Hf O O O O O O O O O O O O O O O Hf Hf Hf O O Zr O O Pr O Zr O O O O O Zr O Pr O O Zr Pr O Pr O O", "tags": "0001000011000001111000010111010011111001001001101011111011010011100111102112122122111112222121222111112112221121221212221112111222121122212121121111111111111111111111", "positions_angstrom": [[8.595, 2.858, 5.057], [7.49, 2.323, 7.367], [4.572, 2.184, 7.652], [5.347, 6.482, 10.734], [8.938, 7.068, 8.309], [7.246, 3.088, 5.958], [4.482, 1.883, 6.062], [7.182, 4.684, 6.241], [7.375, 3.471, 11.668], [6.021, 1.263, 10.077], [0.291, 10.341, 7.722], [3.583, 8.041, 5.605], [9.866, 8.601, 6.016], [5.073, 6.066, 6.169], [10.054, 2.414, 5.659], [9.87, 4.333, 11.589], [1.337, 5.873, 12.315], [4.849, 2.02, 9.234], [5.105, 3.576, 9.734], [5.875, 2.416, 5.378], [7.478, 7.368, 6.207], [3.532, 6.531, 6.209], [8.811, 2.454, 8.289], [3.034, 9.984, 12.28], [6.568, 6.095, 6.744], [8.674, 3.67, 9.305], [2.942, 9.289, 10.762], [0.831, 1.407, 15.194], [2.935, 6.519, 7.73], [3.33, 5.22, 9.914], [10.207, 0.818, 5.321], [3.209, 9.513, 6.193], [0.873, 2.662, 16.239], [9.662, 10.239, 11.633], [1.435, 2.221, 13.871], [1.642, 3.332, 11.456], [8.988, 1.146, 9.179], [2.65, 5.409, 5.396], [6.499, 6.269, 8.365], [5.851, 2.144, 13.2], [4.184, 0.282, 5.817], [2.167, 3.931, 5.936], [0.976, 5.288, 9.618], [8.343, 9.506, 7.834], [10.048, 2.59, 7.269], [7.753, 6.717, 9.312], [8.122, 0.226, 11.731], [9.527, 10.202, 8.731], [8.03, 5.751, 10.541], [0.786, 3.398, 5.233], [4.732, 4.932, 10.618], [1.377, 1.944, 12.24], [3.668, 0.874, 9.459], [2.167, 9.105, 13.261], [0.905, 4.797, 11.215], [2.064, 4.099, 7.571], [3.628, 9.748, 9.332], [2.631, 1.018, 11.946], [1.741, 9.798, 5.597], [8.491, 4.234, 10.798], [8.673, 8.107, 7.039], [3.147, 9.31, 7.795], [9.976, 9.576, 10.158], [5.047, 8.969, 9.544], [5.845, 8.037, 10.604], [3.262, 2.797, 5.532], [2.335, 5.307, 8.642], [7.347, 8.087, 10.01], [4.9, 4.402, 12.153], [6.232, 3.704, 12.841], [0.058, 1.084, 11.861], [0.245, 10.005, 6.131], [3.796, 2.711, 23.876], [4.629, 2.689, 20.136], [1.777, 1.082, 18.327], [1.355, 2.71, 23.937], [8.912, 0.79, 19.713], [2.504, 4.46, 23.511], [9.004, 7.959, 21.922], [4.906, 7.482, 16.116], [10.416, 6.209, 22.412], [9.045, 9.714, 23.873], [4.915, 6.194, 20.303], [8.011, 9.365, 19.013], [6.799, 4.6, 14.022], [6.996, 1.187, 19.35], [10.296, 7.637, 18.013], [9.044, 2.714, 23.875], [6.603, 2.712, 23.93], [2.503, 0.959, 23.51], [6.284, 0.962, 22.111], [7.884, 6.557, 19.663], [7.75, 4.461, 23.504], [3.392, 4.474, 19.743], [1.355, 9.708, 23.935], [10.418, 2.711, 22.406], [9.007, 0.968, 21.919], [0.746, 2.826, 18.306], [3.178, 1.144, 19.903], [9.842, 0.916, 14.84], [2.673, 7.894, 17.56], [1.659, 0.139, 15.757], [2.504, 7.958, 23.512], [4.688, 4.681, 18.2], [1.197, 6.278, 17.754], [5.166, 6.212, 22.402], [6.28, 4.462, 22.113], [7.751, 7.96, 23.504], [4.212, 9.511, 15.984], [8.994, 4.699, 19.788], [3.756, 0.962, 21.925], [2.594, 9.606, 19.599], [6.604, 6.212, 23.928], [3.797, 9.714, 23.882], [9.376, 7.98, 19.713], [3.755, 7.966, 21.925], [3.63, 7.925, 19.728], [7.753, 0.962, 23.502], [1.032, 0.96, 22.121], [10.419, 9.709, 22.406], [10.289, 6.201, 20.35], [6.215, 5.977, 18.726], [2.414, 6.291, 19.598], [5.166, 2.711, 22.403], [10.188, 9.782, 20.308], [2.192, 4.287, 17.87], [2.065, 2.896, 20.003], [1.03, 4.462, 22.125], [1.357, 6.209, 23.943], [3.8, 6.212, 23.879], [8.815, 7.2, 14.366], [6.605, 9.712, 23.93], [3.804, 6.106, 15.38], [5.085, 9.582, 20.341], [9.001, 4.467, 21.92], [3.753, 4.465, 21.922], [9.045, 6.211, 23.884], [7.288, 4.23, 18.84], [1.032, 7.956, 22.123], [6.122, 9.949, 18.689], [5.166, 9.712, 22.407], [5.191, 0.473, 14.99], [9.854, 2.71, 20.065], [6.282, 7.962, 22.113], [7.64, 8.624, 13.579], [6.163, 8.796, 12.016], [9.691, 9.065, 12.747], [5.776, 2.655, 17.801], [4.496, 10.364, 13.032], [8.342, 1.125, 16.119], [7.684, 2.891, 16.161], [10.132, 4.663, 18.141], [6.152, 7.998, 14.71], [4.439, 2.13, 15.72], [4.322, 0.603, 18.265], [2.669, 9.959, 17.354], [1.03, 5.915, 15.816], [0.752, 7.465, 13.831], [7.147, 0.016, 14.289], [5.242, 7.978, 18.273], [6.249, 0.602, 11.91], [2.789, 4.154, 15.451], [9.492, 1.28, 17.836], [8.209, 5.294, 15.567], [6.511, 0.314, 16.756], [6.509, 6.268, 16.764]]}, "structure_after_r2SCAN": {"cell_angstrom": [10.5, 10.5, 29.0], "elements": "O O O O O Si Si O O O O O O O Si O O Si O O O Si Si Si Si O O Si O O O Si O Si O O O O O O O Si O O O Si O Si O O Si Si O O Si O Si O O Si Si O O O Si O Si O O Si O Si O O O O Hf Hf O Hf Hf O O O O O O O O Hf O O Hf Hf O Hf O Hf Hf O O O Hf O Hf Hf O Hf O Hf O O O O Hf O Hf Hf O Hf O Hf O Hf O O O O O O O O O O O O O O O Hf Hf Hf O O Zr O O Pr O Zr O O O O O Zr O Pr O O Zr Pr O Pr O O", "tags": "0001000011000001111000010111010011111001001001101011111011010011100111102112122122111112222121222111112112221121221212221112111222121122212121121111111111111111111111", "positions_angstrom": [[8.595, 2.858, 5.057], [7.49, 2.323, 7.367], [4.572, 2.184, 7.652], [5.313, 6.494, 10.68], [8.938, 7.068, 8.309], [7.246, 3.088, 5.958], [4.482, 1.883, 6.062], [7.182, 4.684, 6.241], [7.292, 3.442, 11.567], [6.032, 1.299, 10.016], [0.291, 10.341, 7.722], [3.583, 8.041, 5.605], [9.866, 8.601, 6.016], [5.073, 6.066, 6.169], [10.054, 2.414, 5.659], [9.822, 4.276, 11.529], [1.273, 5.758, 12.274], [4.844, 2.054, 9.225], [5.083, 3.624, 9.675], [5.875, 2.416, 5.378], [7.478, 7.368, 6.207], [3.532, 6.531, 6.209], [8.811, 2.454, 8.289], [2.836, 9.949, 12.176], [6.568, 6.095, 6.744], [8.64, 3.706, 9.254], [2.718, 9.34, 10.639], [0.258, 1.636, 14.879], [2.935, 6.519, 7.73], [3.271, 5.222, 9.941], [10.207, 0.818, 5.321], [3.209, 9.513, 6.193], [0.242, 2.836, 15.974], [9.542, 10.21, 11.591], [1.049, 2.463, 13.673], [1.558, 3.271, 11.193], [9.002, 1.151, 9.18], [2.65, 5.409, 5.396], [6.499, 6.269, 8.365], [5.71, 2.168, 13.128], [4.184, 0.282, 5.817], [2.167, 3.931, 5.936], [0.932, 5.337, 9.551], [8.343, 9.506, 7.834], [10.048, 2.59, 7.269], [7.745, 6.732, 9.308], [8.005, 0.192, 11.661], [9.527, 10.202, 8.731], [8.022, 5.777, 10.55], [0.786, 3.398, 5.233], [4.701, 4.953, 10.584], [1.186, 1.986, 12.093], [3.643, 0.926, 9.501], [2.054, 9.006, 13.16], [0.842, 4.759, 11.109], [2.064, 4.099, 7.571], [3.556, 9.803, 9.316], [2.429, 1.011, 12.039], [1.741, 9.798, 5.597], [8.431, 4.232, 10.758], [8.673, 8.107, 7.039], [3.147, 9.31, 7.795], [9.914, 9.519, 10.143], [4.962, 9.024, 9.589], [5.798, 8.046, 10.559], [3.262, 2.797, 5.532], [2.335, 5.307, 8.642], [7.292, 8.11, 9.955], [4.842, 4.42, 12.103], [6.174, 3.707, 12.762], [-0.097, 1.081, 11.738], [0.245, 10.005, 6.131], [2.981, 2.765, 23.518], [3.88, 2.781, 19.783], [1.113, 1.194, 17.939], [0.54, 2.764, 23.579], [8.148, 0.824, 19.38], [1.689, 4.514, 23.153], [8.189, 8.014, 21.564], [4.405, 7.578, 15.701], [9.6, 6.263, 22.054], [8.23, 9.769, 23.515], [4.116, 6.234, 19.934], [7.246, 9.413, 18.629], [6.821, 4.622, 13.866], [6.237, 1.208, 19.066], [9.334, 7.554, 17.595], [8.229, 2.768, 23.517], [5.788, 2.766, 23.572], [1.688, 1.014, 23.152], [5.469, 1.016, 21.754], [7.076, 6.598, 19.34], [6.935, 4.515, 23.146], [2.637, 4.539, 19.384], [0.539, 9.762, 23.577], [9.602, 2.766, 22.048], [8.192, 1.022, 21.561], [-0.01, 2.871, 18.031], [2.448, 1.227, 19.542], [9.262, 1.257, 14.467], [1.738, 8.044, 17.261], [1.035, 0.308, 15.381], [1.688, 8.012, 23.154], [3.895, 4.706, 17.752], [0.434, 6.392, 17.523], [4.35, 6.266, 22.044], [5.465, 4.516, 21.755], [6.936, 8.015, 23.146], [3.656, 9.601, 15.704], [8.195, 4.742, 19.457], [2.941, 1.016, 21.567], [1.867, 9.719, 19.25], [5.789, 6.266, 23.57], [2.982, 9.768, 23.524], [8.55, 8.017, 19.343], [2.94, 8.02, 21.568], [2.857, 8.015, 19.376], [6.938, 1.016, 23.144], [0.217, 1.015, 21.763], [9.604, 9.763, 22.048], [9.516, 6.248, 19.967], [5.428, 6.005, 18.372], [1.65, 6.386, 19.301], [4.351, 2.766, 22.046], [9.402, 9.8, 19.954], [1.382, 4.415, 17.664], [1.302, 2.951, 19.706], [0.215, 4.516, 21.767], [0.541, 6.263, 23.585], [2.984, 6.266, 23.521], [8.561, 7.25, 14.331], [5.789, 9.766, 23.572], [3.14, 6.329, 14.995], [4.339, 9.614, 19.978], [8.186, 4.522, 21.562], [2.937, 4.52, 21.564], [8.23, 6.265, 23.526], [6.473, 4.275, 18.606], [0.217, 8.01, 21.766], [5.368, 9.995, 18.323], [4.35, 9.767, 22.049], [4.718, 0.575, 14.758], [9.082, 2.766, 19.752], [5.466, 8.017, 21.756], [7.452, 8.665, 13.549], [6.099, 8.795, 11.96], [9.561, 9.068, 12.732], [5.13, 2.683, 17.507], [4.34, 10.322, 12.813], [7.773, 1.264, 15.792], [7.103, 3.003, 16.054], [9.273, 4.663, 17.755], [5.818, 8.106, 14.511], [3.861, 2.223, 15.41], [3.628, 0.695, 17.923], [2.002, 10.072, 16.971], [0.369, 5.904, 15.604], [0.55, 7.386, 13.678], [6.8, 0.077, 14.157], [4.449, 8.02, 17.886], [6.148, 0.597, 11.852], [2.242, 4.256, 15.36], [8.866, 1.306, 17.554], [7.946, 5.405, 15.633], [5.901, 0.477, 16.485], [5.894, 6.305, 16.469]]}, "notes_on_the_results": {"known_limit": "Where our DFT code holds a lanthanide's 4f shell in the core, it uses pslibrary's PAW files with an added f projector. That projector was set by agreement with VASP, so a repeat in VASP isn't wholly independent. "}, "run_times": ["melt and quench of 2 cells with the learned potential PET-MAD, 64 runs (166 atoms): 2,256 to 5,454 s each on 4 vCPUs (AMD EPYC, Intel Xeon).", "r²SCAN relaxation in our DFT code, 128 runs (166 atoms): 138 to 1,035 s each on 16 vCPUs (AMD EPYC, Intel Xeon).", "HSE06 single point in our DFT code, 4 runs (166 atoms): 427 to 1,024 s each on 16 vCPUs (AMD EPYC, Intel Xeon)."]}